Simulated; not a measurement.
{"material": "BaTiO₃/Sr₀.₅Pb₀.₅Hf₀.₇₅Ti₀.₂₅O₃ on Sr₀.₅Pb₀.₅Hf₀.₇₅Ti₀.₂₅O₃(001)", "family": "junctions of perovskite oxides", "design": {"substrate": "Sr0.5Pb0.5Hf0.75Ti0.25O3", "face": "001", "first": "BaTiO3", "second": "Sr0.5Pb0.5Hf0.75Ti0.25O3"}, "junction": "BaTiO₃/Sr₀.₅Pb₀.₅Hf₀.₇₅Ti₀.₂₅O₃ on Sr₀.₅Pb₀.₅Hf₀.₇₅Ti₀.₂₅O₃(001)", "structure": "perovskite", "substrate": "Sr₀.₅Pb₀.₅Hf₀.₇₅Ti₀.₂₅O₃", "face": "(001)", "method": {"program": "dft", "version": "0.2.0 for most permittivities and relaxations of superlattices", "settings": "PAW at 520 eV. Each layer is relaxed in r²SCAN as a strained bulk crystal. Its band edges are those of a dielectric-dependent hybrid, which is PBE0 with its share of exact exchange set once to the inverse of the layer's electronic permittivity in r²SCAN. r²SCAN adds the shifts from a finer k-mesh and from spin–orbit coupling. The potentials at the atoms of an r²SCAN superlattice line up the two layers, whose middles are held while the interfaces relax, and the barriers are the mean of its two interfaces'."}, "check_against_measurements": {"summary": "The barrier for holes was compared with five measured junctions (Schafranek et al., 2011; Treske et al., 2015; Baniecki et al., 2017; Kim et al., 2019; Hoffmann et al., 2026), which are too few for a verdict. Two of the five are photoemission values that their authors think 0.3 and 0.4 eV too small, and two more junctions were left out since laboratories disagree. Its mean error was 0.58 eV in a value, more than the measured values' mean size of 0.34 eV, and 0.43 eV in a change between two junctions, which beats predicting no change (0.73 eV) only through one of the five. Two barriers calculated as 1.1 eV were measured as 0.16 and 0.30 eV, and one calculated as −0.54 eV as 0.15 eV. HSE06, which hadn't been chosen beforehand, did better on the same five, with 0.37 eV in a value and 0.16 eV in a change. The barrier for electrons did worse than predicting no change, with a mean error of 1.2 eV on six junctions, whose values were derived from valence offsets and gaps, or from tunnelling fits that their authors call underestimates (Kim et al., 2017 and 2019; Cho et al., 2021). Alloys and the gaps are unchecked.", "properties": {"barrier for holes": {"bar": "missed, with too few cases, an error in a change of 0.43 eV, against a bar of 0.35 and 0.73 for predicting no change, and an error in a value of 0.58 eV, against a bar of 0.17", "least_change_taken_as_resolved": "0.75 eV"}}, "failed": {"barrier for electrons": "an error in a change of 0.83 eV, against a bar of 0.13 and 0.27 for predicting no change"}}, "warnings": "An alloy is one small ordered cell, the interfaces are undoped, and the atoms don't vibrate. Whether a layer could be grown, or would relax its strain, separate or take another structure, is untested. Each bulk layer keeps a centre of inversion, so a ferroelectric is calculated unpolarised. The superlattice's free planes can polarise. In five junctions with a titanate, barring their moves in the plane changed the r²SCAN line-up by up to 0.05 eV. Relaxed in the DFT code's r²SCAN, eleven alloys' lattice constants lay from 0.1% below to 0.8% above the interpolated ones, so an alloy's strains can be out by that much. Two B cations in equal amounts are in rock-salt order, whose gap may be far from a random alloy's. The layers share an AO plane at one interface and a BO₂ plane at the other, and the barriers are the mean of the two. Those planes leave no charge even where the cations' valences differ, so any electron gas is left out.", "definitions": "The barrier for electrons is the second layer's conduction edge less the first's, and that for holes is the first's valence edge less the second's. Of the four methods, the last is the result, and the only one that the check against measurements speaks of. The substrate only sets the lattice in the plane. Strain is positive under tension, against a lattice that in an alloy is interpolated linearly between calculated ones.", "barriers_from_the_first_layer_into_the_second_eV": {"r²SCAN": {"electrons": 0.811, "holes": -0.429}, "HSE06": {"electrons": 0.907, "holes": -0.702}, "dielectric-dependent hybrid": {"electrons": 0.973, "holes": -0.506}, "that hybrid with spin–orbit coupling": {"electrons": 0.953, "holes": -0.508}}, "calculated_alignment": "staggered (type II)", "layers": [{"material": "BaTiO₃", "is_an_ordered_model_of_an_alloy": false, "strains_along_the_cell_vectors_in_the_plane_percent": [1.5, 1.5], "principal_strains_in_the_plane_percent": [1.5, 1.5], "strain_along_the_growth_percent": -1.03, "mean_bonds_A": {"Ti–O": 2.01}, "mean_B_O_B_angles_degrees": {"in the plane": 180.0, "across the plane": 180.0}, "electronic_permittivity_r2scan": 6.07, "share_of_exact_exchange": 0.165, "orbitals_of_the_edges_r2scan": {"valence": {"O 2p": 0.999}, "conduction": {"Ti 3d": 1.0}}, "gap_eV": {"r²SCAN": 2.073, "HSE06": 3.124, "dielectric-dependent hybrid": 3.107, "that hybrid with spin–orbit coupling": 3.099}, "structure_before_relaxing_A": {"symbols": ["O", "O", "O", "O", "O", "O", "O", "O", "O", "O", "O", "O", "Ti", "Ti", "Ti", "Ti", "Ba", "Ba", "Ba", "Ba"], "cell": [[5.734, 0.0, 0.0], [0.0, 5.734, 0.0], [0.0, 0.0, 7.91674]], "positions": [[1.29015, 1.57685, -0.197941], [4.15715, 1.29015, 0.197941], [1.57685, 4.44385, -0.197941], [4.44385, 4.15715, 0.197941], [0.286668, 0.0, 1.979185], [2.580332, 2.867, 1.979185], [1.29015, 1.57685, 4.156311], [4.15715, 1.29015, 3.760429], [1.57685, 4.44385, 4.156311], [4.44385, 4.15715, 3.760429], [-0.286668, 0.0, 5.937555], [3.153668, 2.867, 5.937555], [0.0, 0.0, 0.0], [2.867, 2.867, 0.0], [0.0, 0.0, 3.95837], [2.867, 2.867, 3.95837], [2.867, 0.0, 1.979185], [0.0, 2.867, 1.979185], [2.867, 0.0, 5.937555], [0.0, 2.867, 5.937555]]}, "structure_after_relaxing_A": {"symbols": ["O", "O", "O", "O", "O", "O", "O", "O", "O", "O", "O", "O", "Ti", "Ti", "Ti", "Ti", "Ba", "Ba", "Ba", "Ba"], "cell": [[5.734, 0.0, 0.0], [0.0, 5.734, 0.0], [0.0, 0.0, 7.905546]], "positions": [[1.433591, 1.433533, 7.9054], [4.300591, 1.433467, 0.000147], [1.433409, 4.300533, 7.9054], [4.300409, 4.300467, 0.000147], [0.000223, -2e-05, 1.976387], [2.866777, 2.86698, 1.976387], [1.433591, 1.433533, 3.95292], [4.300591, 1.433467, 3.952627], [1.433409, 4.300533, 3.95292], [4.300409, 4.300467, 3.952627], [5.733777, 2e-05, 5.92916], [2.867223, 2.86702, 5.92916], [0.0, 0.0, -0.0], [2.867, 2.867, -0.0], [0.0, 0.0, 3.952773], [2.867, 2.867, 3.952773], [2.867005, -1e-05, 1.976387], [-5e-06, 2.86699, 1.976387], [2.866995, 1e-05, 5.92916], [5e-06, 2.86701, 5.92916]]}}, {"material": "Sr₀.₅Pb₀.₅Hf₀.₇₅Ti₀.₂₅O₃", "is_an_ordered_model_of_an_alloy": true, "strains_along_the_cell_vectors_in_the_plane_percent": [0.0, 0.0], "principal_strains_in_the_plane_percent": [0.0, 0.0], "strain_along_the_growth_percent": 0.16, "mean_bonds_A": {"Hf–O": 2.079, "Ti–O": 1.988}, "mean_B_O_B_angles_degrees": {"in the plane": 161.3, "across the plane": 162.1}, "electronic_permittivity_r2scan": 5.23, "share_of_exact_exchange": 0.191, "orbitals_of_the_edges_r2scan": {"valence": {"O 2p": 0.768, "Pb 6s": 0.226}, "conduction": {"O 2p": 0.021, "Hf 5d": 0.192, "Ti 3d": 0.763, "Pb 6p": 0.018}}, "gap_eV": {"r²SCAN": 2.454, "HSE06": 3.33, "dielectric-dependent hybrid": 3.574, "that hybrid with spin–orbit coupling": 3.544}, "structure_before_relaxing_A": {"symbols": ["O", "O", "O", "O", "O", "O", "O", "O", "O", "O", "O", "O", "Hf", "Hf", "Hf", "Ti", "Sr", "Pb", "Sr", "Pb"], "cell": [[5.734, 0.0, 0.0], [0.0, 5.734, 0.0], [0.0, 0.0, 8.109]], "positions": [[1.29015, 1.57685, -0.202728], [4.15715, 1.29015, 0.202728], [1.57685, 4.44385, -0.202728], [4.44385, 4.15715, 0.202728], [0.286696, 0.0, 2.02725], [2.580304, 2.867, 2.02725], [1.29015, 1.57685, 4.257228], [4.15715, 1.29015, 3.851772], [1.57685, 4.44385, 4.257228], [4.44385, 4.15715, 3.851772], [-0.286696, 0.0, 6.08175], [3.153696, 2.867, 6.08175], [0.0, 0.0, 0.0], [2.867, 2.867, 0.0], [0.0, 0.0, 4.0545], [2.867, 2.867, 4.0545], [2.867, 0.0, 2.02725], [0.0, 2.867, 2.02725], [2.867, 0.0, 6.08175], [0.0, 2.867, 6.08175]]}, "structure_after_relaxing_A": {"symbols": ["O", "O", "O", "O", "O", "O", "O", "O", "O", "O", "O", "O", "Hf", "Hf", "Hf", "Ti", "Sr", "Pb", "Sr", "Pb"], "cell": [[5.734, 0.0, 0.0], [0.0, 5.734, 0.0], [0.012772, -0.008677, 8.121814]], "positions": [[1.219425, 1.655218, 7.834112], [4.034309, 1.171478, 0.190272], [1.712463, 4.553845, 7.931542], [4.527347, 4.070105, 0.287703], [0.33487, 0.069346, 2.037354], [2.570088, 2.861668, 2.094711], [1.440242, 1.505848, 4.318943], [4.188534, 1.388721, 3.870265], [1.558238, 4.336602, 4.251549], [4.30653, 4.219475, 3.802872], [5.411902, -0.078023, 6.08446], [3.176684, 2.863656, 6.027103], [-0.0, -0.0, 0.0], [2.867, 2.867, 0.0], [0.006386, -0.004338, 4.060907], [2.873386, 2.862662, 4.060907], [2.876835, -0.087794, 2.083909], [-0.020002, 2.819743, 2.096223], [2.869937, 0.079117, 6.037905], [0.032774, 2.90558, 6.025592]]}}], "superlattice": {"thicknesses_A": {"BaTiO₃": 21.7, "Sr₀.₅Pb₀.₅Hf₀.₇₅Ti₀.₂₅O₃": 26.4}, "atoms_held": [1, 3, 6, 8, 11, 14, 17, 20, 23, 26, 29, 31, 34, 36, 39, 42, 45, 48, 51, 53, 56, 59, 63, 66, 70, 73, 76, 79, 82, 85, 89, 92, 95, 98, 102, 105, 108, 111, 115, 118], "structure_before_relaxing_A": {"symbols": ["O", "O", "O", "O", "O", "O", "O", "O", "O", "O", "O", "O", "O", "O", "O", "O", "O", "O", "O", "O", "O", "O", "O", "O", "O", "O", "O", "O", "O", "O", "O", "O", "O", "Ti", "Ti", "Ti", "Ti", "Ti", "Ti", "Ti", "Ti", "Ti", "Ti", "Ti", "Ba", "Ba", "Ba", "Ba", "Ba", "Ba", "Ba", "Ba", "Ba", "Ba", "Ba", "O", "O", "O", "O", "O", "O", "O", "O", "O", "O", "O", "O", "O", "O", "O", "O", "O", "O", "O", "O", "O", "O", "O", "O", "O", "O", "O", "O", "O", "O", "O", "O", "O", "O", "O", "O", "O", "O", "O", "Hf", "Hf", "Hf", "Hf", "Hf", "Hf", "Hf", "Hf", "Hf", "Hf", "Ti", "Ti", "Ti", "Sr", "Sr", "Sr", "Pb", "Pb", "Pb", "Sr", "Sr", "Sr", "Sr", "Pb", "Pb", "Pb"], "cell": [[5.734, 0.0, 0.0], [0.0, 5.734, 0.0], [0.041509, -0.0282, 48.136147]], "positions": [[1.4751, 1.405333, 48.136001], [1.433591, 1.433533, 7.9054], [1.433591, 1.433533, 15.810946], [4.300591, 1.433467, 7.905693], [4.300591, 1.433467, 15.811239], [1.474918, 4.272333, 48.136001], [1.433409, 4.300533, 7.9054], [1.433409, 4.300533, 15.810946], [4.300409, 4.300467, 7.905693], [4.300409, 4.300467, 15.811239], [5.734223, -2e-05, 1.976387], [5.734223, -2e-05, 9.881933], [5.734223, -2e-05, 17.787479], [2.866777, 2.86698, 1.976387], [2.866777, 2.86698, 9.881933], [2.866777, 2.86698, 17.787479], [1.433591, 1.433533, 3.95292], [1.433591, 1.433533, 11.858466], [1.433591, 1.433533, 19.764012], [4.300591, 1.433467, 3.952627], [4.300591, 1.433467, 11.858173], [4.300591, 1.433467, 19.763719], [1.433409, 4.300533, 3.95292], [1.433409, 4.300533, 11.858466], [1.433409, 4.300533, 19.764012], [4.300409, 4.300467, 3.952627], [4.300409, 4.300467, 11.858173], [4.300409, 4.300467, 19.763719], [5.733777, 2e-05, 5.92916], [5.733777, 2e-05, 13.834706], [2.867223, 2.86702, 5.92916], [2.867223, 2.86702, 13.834706], [2.867223, 2.86702, 21.740252], [-0.0, -0.0, -0.0], [5.734, -0.0, 7.905546], [5.734, -0.0, 15.811092], [2.867, 2.867, 7.905546], [2.867, 2.867, 15.811092], [5.734, -0.0, 3.952773], [5.734, -0.0, 11.858319], [5.734, -0.0, 19.763865], [2.867, 2.867, 3.952773], [2.867, 2.867, 11.858319], [2.867, 2.867, 19.763865], [2.867005, -1e-05, 1.976387], [2.867005, -1e-05, 9.881933], [2.867005, -1e-05, 17.787479], [5.733995, 2.86699, 1.976387], [5.733995, 2.86699, 9.881933], [5.733995, 2.86699, 17.787479], [2.866995, 1e-05, 5.92916], [2.866995, 1e-05, 13.834706], [5.734005, 2.86701, 5.92916], [5.734005, 2.86701, 13.834706], [5.734005, 2.86701, 21.740252], [1.209846, 1.661726, 23.483003], [1.222618, 1.653049, 31.604817], [1.23539, 1.644372, 39.726631], [4.037502, 1.169309, 23.960977], [4.050274, 1.160632, 32.082791], [4.063046, 1.151955, 40.204605], [4.034309, 1.171478, 0.190272], [1.702884, 4.560353, 23.580433], [1.715656, 4.551676, 31.702247], [1.728428, 4.542999, 39.824061], [4.53054, 4.067936, 24.058408], [4.543312, 4.059259, 32.180222], [4.556084, 4.050582, 40.302036], [4.527347, 4.070105, 0.287703], [0.338063, 0.067177, 25.808059], [0.350835, 0.0585, 33.929873], [0.363607, 0.049823, 42.051687], [2.573281, 2.859499, 25.865416], [2.586053, 2.850822, 33.98723], [2.598825, 2.842145, 42.109044], [1.443435, 1.503679, 28.089648], [1.456207, 1.495002, 36.211462], [1.468979, 1.486325, 44.333276], [4.191727, 1.386552, 27.64097], [4.204499, 1.377875, 35.762784], [4.217271, 1.369198, 43.884598], [1.561431, 4.334433, 28.022254], [1.574203, 4.325756, 36.144068], [1.586975, 4.317079, 44.265882], [4.309723, 4.217306, 27.573577], [4.322495, 4.208629, 35.695391], [4.335267, 4.199952, 43.817205], [5.402323, 5.662485, 21.733351], [5.415095, 5.653808, 29.855165], [5.427867, 5.645131, 37.976979], [5.440639, 5.636454, 46.098793], [3.179877, 2.861487, 29.797808], [3.192649, 2.85281, 37.919622], [3.205421, 2.844133, 46.041436], [5.737193, -0.002169, 23.770705], [5.749965, -0.010846, 31.892519], [5.762737, -0.019523, 40.014333], [2.870193, 2.864831, 23.770705], [2.882965, 2.856154, 31.892519], [2.895737, 2.847477, 40.014333], [2.867, 2.867, -0.0], [5.743579, -0.006507, 27.831612], [5.756351, -0.015184, 35.953426], [5.769123, -0.023861, 44.07524], [2.876579, 2.860493, 27.831612], [2.889351, 2.851816, 35.953426], [2.902123, 2.843139, 44.07524], [2.880028, 5.644037, 25.854614], [2.8928, 5.63536, 33.976428], [2.905572, 5.626683, 42.098242], [5.717191, 2.817574, 25.866928], [5.729963, 2.808897, 33.988742], [5.742735, 2.80022, 42.110556], [2.860358, 0.085625, 21.686796], [2.87313, 0.076948, 29.80861], [2.885902, 0.068271, 37.930424], [2.898674, 0.059594, 46.052238], [0.035967, 2.903411, 29.796297], [0.048739, 2.894734, 37.918111], [0.061511, 2.886057, 46.039925]]}, "structure_after_relaxing_A": {"symbols": ["O", "O", "O", "O", "O", "O", "O", "O", "O", "O", "O", "O", "O", "O", "O", "O", "O", "O", "O", "O", "O", "O", "O", "O", "O", "O", "O", "O", "O", "O", "O", "O", "O", "Ti", "Ti", "Ti", "Ti", "Ti", "Ti", "Ti", "Ti", "Ti", "Ti", "Ti", "Ba", "Ba", "Ba", "Ba", "Ba", "Ba", "Ba", "Ba", "Ba", "Ba", "Ba", "O", "O", "O", "O", "O", "O", "O", "O", "O", "O", "O", "O", "O", "O", "O", "O", "O", "O", "O", "O", "O", "O", "O", "O", "O", "O", "O", "O", "O", "O", "O", "O", "O", "O", "O", "O", "O", "O", "O", "Hf", "Hf", "Hf", "Hf", "Hf", "Hf", "Hf", "Hf", "Hf", "Hf", "Ti", "Ti", "Ti", "Sr", "Sr", "Sr", "Pb", "Pb", "Pb", "Sr", "Sr", "Sr", "Sr", "Pb", "Pb", "Pb"], "cell": [[5.734, 0.0, 0.0], [0.0, 5.734, 0.0], [0.041509, -0.0282, 48.136147]], "positions": [[1.457995, 1.321341, 47.981017], [1.433591, 1.433533, 7.9054], [1.367845, 1.396966, 15.814177], [4.300591, 1.433467, 7.905693], [4.238729, 1.472607, 15.82263], [1.4615, 4.309142, 47.999981], [1.433409, 4.300533, 7.9054], [1.370335, 4.339904, 15.808793], [4.300409, 4.300467, 7.905693], [4.239942, 4.26361, 15.818242], [5.765863, -0.020473, 1.960562], [5.734223, -2e-05, 9.881933], [5.706006, -0.007741, 17.790839], [2.830688, 2.818081, 2.008125], [2.866777, 2.86698, 9.881933], [2.807659, 2.875817, 17.780992], [1.393962, 1.364822, 3.964603], [1.433591, 1.433533, 11.858466], [1.402942, 1.380195, 19.790808], [4.339868, 1.362957, 3.94256], [4.300591, 1.433467, 11.858173], [4.254824, 1.478272, 19.726628], [1.463199, 4.234277, 3.959802], [1.433409, 4.300533, 11.858466], [1.386129, 4.35252, 19.816603], [4.257534, 4.231656, 3.938233], [4.300409, 4.300467, 11.858173], [4.217597, 4.285109, 19.770991], [5.728308, -0.024691, 5.937782], [5.733777, 2e-05, 13.834706], [2.868781, 2.841942, 5.941287], [2.867223, 2.86702, 13.834706], [2.896652, 2.791087, 21.706655], [-0.031715, 0.049203, -0.050559], [5.734, 0.0, 7.905546], [5.877818, 0.000553, 15.813189], [2.867, 2.867, 7.905546], [3.009241, 2.869147, 15.8213], [5.735968, 0.142635, 3.943153], [5.734, 0.0, 11.858319], [5.883763, 0.01392, 19.76182], [2.856409, 3.007593, 3.95765], [2.867, 2.867, 11.858319], [3.021519, 2.867856, 19.771774], [2.858779, 0.023676, 1.973974], [2.867005, -1e-05, 9.881933], [2.927762, 0.001151, 17.782377], [5.720182, 2.909318, 1.970352], [5.733995, 2.86699, 9.881933], [5.796342, 2.872703, 17.783992], [2.867416, 0.026292, 5.94913], [2.866995, 1e-05, 13.834706], [5.730038, 2.893044, 5.948712], [5.734005, 2.86701, 13.834706], [5.782897, 2.897316, 21.694801], [1.171159, 1.697609, 23.808767], [1.222618, 1.653049, 31.604817], [1.259438, 1.623169, 39.726533], [4.021316, 1.154675, 23.881192], [4.050274, 1.160632, 32.082791], [4.06645, 1.152008, 40.206662], [4.325305, 1.352742, -0.026218], [1.718892, 4.582985, 23.581862], [1.715656, 4.551676, 31.702247], [1.726302, 4.537076, 39.813935], [4.548464, 4.05645, 23.908062], [4.543312, 4.059259, 32.180222], [4.56506, 4.044734, 40.260505], [4.35429, 4.296212, -0.007307], [0.250558, -0.150554, 25.820877], [0.350835, 0.0585, 33.929873], [0.339681, -0.083287, 42.057302], [2.596713, 2.965056, 25.881939], [2.586053, 2.850822, 33.98723], [2.72037, 2.876941, 42.104038], [1.457136, 1.45613, 28.017731], [1.456207, 1.495002, 36.211462], [1.545395, 1.447725, 44.239727], [4.19565, 1.438966, 27.647481], [4.204499, 1.377875, 35.762784], [4.249715, 1.352718, 43.921511], [1.452958, 4.271337, 28.067781], [1.574203, 4.325756, 36.144068], [1.636988, 4.319159, 44.232692], [4.189471, 4.307653, 27.674548], [4.322495, 4.208629, 35.695391], [4.415033, 4.173717, 43.895366], [5.586799, 5.764269, 21.686744], [5.412833, 5.647714, 29.864033], [5.427867, 5.645131, 37.976979], [5.602239, 5.579845, 46.131265], [3.127721, 2.846001, 29.804786], [3.192649, 2.85281, 37.919622], [3.155547, 2.853539, 46.007206], [5.754904, 0.011579, 23.775849], [5.749965, -0.010846, 31.892519], [5.762119, -0.000191, 40.013924], [2.874748, 2.873001, 23.8184], [2.882965, 2.856154, 31.892519], [2.886738, 2.855197, 39.996026], [2.836789, 2.884292, -0.095845], [5.726886, 0.03992, 27.849261], [5.756351, -0.015184, 35.953426], [5.774342, 0.041461, 44.079143], [2.922978, 2.910528, 27.867852], [2.889351, 2.851816, 35.953426], [2.822139, 2.850321, 44.038712], [2.854369, 5.712916, 25.860652], [2.8928, 5.63536, 33.976428], [2.891158, 5.664135, 42.118591], [5.846872, 2.950032, 25.861982], [5.729963, 2.808897, 33.988742], [5.613239, 2.944843, 42.132216], [2.951007, 0.032632, 21.645059], [2.871727, 0.079759, 29.799631], [2.885902, 0.068271, 37.930424], [2.889304, 0.026349, 46.083404], [0.092993, 2.937324, 29.793773], [0.048739, 2.894734, 37.918111], [-0.111839, 3.068852, 46.0881]]}}, "run_times": ["r²SCAN relaxation of a strained layer in the DFT code, 4 runs (20 atoms): 21 to 99 s each on 16 vCPUs (AMD EPYC).", "r²SCAN bands and permittivity of a strained layer in the DFT code, 2 runs (20 atoms): 146 to 172 s each on 16 vCPUs (AMD EPYC).", "r²SCAN, HSE06, dielectric-dependent hybrid and spin–orbit levels of a strained layer in the DFT code, 2 runs (20 atoms): 151 to 248 s each on 16 vCPUs (AMD EPYC).", "r²SCAN relaxation of the superlattice (120 atoms): 700 s on 16 vCPUs (AMD EPYC)."]}